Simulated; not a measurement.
{"formula": "Fe3Pu(BO3)4", "space_group": "C2", "property": "orbital make-up of the electronic states", "method": {"name": "r²SCAN+U (U = 2.5 eV on Fe and 1 eV on Pu), with Löwdin's projections of the states", "program": "dft", "known_error": "We haven't tested it with a U on an f shell, and without a U another choice of orbitals often changes a share by 10 to 60% of itself, and typically moves a centre by 0.1 eV, or by 0.3 for an early metal's d and 0.7 for a metal's p."}, "notes": ["The DFT code projects the states on free atoms' orbitals, made orthogonal by Löwdin's method, and our own script averages over energy, so counts and shares are approximate.", "A shell's centre is the mean energy of the middle 80% of its filled states, over all its element's atoms, and its marks are the means around their 10% and 90% points. Its count includes its share of the bonds, so a formally empty shell has one too.", "What a shell has below the lowest energy that is counted, as in the 2s bands of N, O and F, is left out, so its count can be short.", "Energies are from the valence-band top, and states are counted down to −12 eV. A shell may have gaps between its marks, so its centre is a mean and needn't be a level. Weight in a distant band can pull a mark far out, and the centre too.", "The U lowers the filled states of the shell that it acts on and raises the empty ones, so these figures depend on its size.", "In reality the 5f states of Pu are much changed by spin–orbit coupling and by correlation, which are left out, so their figures are only a rough guide.", "The shares of the highest filled and the lowest empty state are means over any states that are degenerate with them. Those within 0.3 eV can differ, since a flatter band nearby can outweigh that state.", "The rest of the states lies in shells that aren't named, such as most elements' outer s, or in no orbital, as between the atoms. Most metals' empty p shells aren't projected on, so their neighbours' counts and shares take in part of that weight.", "The d shell of Pu is wide enough to take in part of the neighbours' states, so its weight in the filled states can be too high.", "The remaining notes are on the crystal's structure and ground state.", "In our tests on oxides, the gap in r²SCAN with a U missed measured ones by 0.5 eV on average, and was about as often too wide as too narrow.", "With spin–orbit coupling a gap in r²SCAN+U is usually too narrow, so it needn't be nearer the real one than the gap without.", "r²SCAN+U can choose the wrong magnetic order, or give one to a crystal that really has none."], "caution": "The crystal's structure or ground state is in some doubt; see the notes after the results.", "values": {"filled_shells": {"Fe 3d": {"electrons_per_atom": 5.6, "centre_eV": -7.29, "lower_mark_eV": -9.0, "upper_mark_eV": -3.4}, "Pu 6d": {"electrons_per_atom": 1.1, "centre_eV": -5.07, "lower_mark_eV": -7.9, "upper_mark_eV": -2.8}, "Pu 5f": {"electrons_per_atom": 5.2, "centre_eV": -0.59, "lower_mark_eV": -2.5, "upper_mark_eV": 0.0}, "B 2p": {"electrons_per_atom": 1.0, "centre_eV": -6.27, "lower_mark_eV": -8.2, "upper_mark_eV": -4.0}, "O 2p": {"electrons_per_atom": 5.0, "centre_eV": -4.65, "lower_mark_eV": -8.1, "upper_mark_eV": -2.3}}, "shares_within_0.3_eV_of_the_valence_band_top_percent": {"Pu 5f": 93, "O 2p": 4, "Fe 3d": 2, "the rest": 1}, "shares_within_0.3_eV_of_the_conduction_band_bottom_percent": {"Fe 3d": 91, "O 2p": 6, "B 2p": 1, "Pu 5f": 1, "the rest": 1}, "shares_of_the_highest_filled_state_percent": {"Pu 5f": 95, "O 2p": 3, "Fe 3d": 1, "the rest": 1}, "shares_of_the_lowest_empty_state_percent": {"Fe 3d": 91, "O 2p": 4, "Pu 5f": 2, "B 2p": 1, "Pu 6d": 1, "the rest": 1}}, "structure": {"cell": {"a": 7.435, "b": 9.696, "c": 6.102, "beta": 112.06}, "sites": [["Fe", "2a", 0, 0, 0], ["Fe", "4c", 0.2273, 0.3214, 0.5563], ["Pu", "2a", 0, 0.5336, 0], ["B", "2b", 0, 0.0487, 0.5], ["B", "2b", 0, 0.6008, 0.5], ["B", "4c", 0.2248, 0.2699, 0.0546], ["O", "2b", 0, 0.1911, 0.5], ["O", "2b", 0, 0.4585, 0.5], ["O", "4c", 0.0711, 0.9768, 0.3544], ["O", "4c", 0.0867, 0.6674, 0.3666], ["O", "4c", 0.1724, 0.339, 0.2175], ["O", "4c", 0.2095, 0.1304, 0.0226], ["O", "4c", 0.212, 0.8494, 0.0894]], "relaxed_in": "r²SCAN+U (U = 2.5 eV on Fe and 1 eV on Pu)", "starting_structure": "a calculated one from the Alexandria database"}, "ground_state": {"method": "r²SCAN+U", "program": "dft", "energy_above_hull_meV_per_atom": 20, "magnetic_order": "antiferromagnetic"}, "notes_on_the_results": {"notes": ["The remaining notes are on the crystal's structure and ground state.", "The crystal's relaxation began in space group R32 with 20 atoms in the primitive cell, and didn't keep that symmetry.", "The ground state's moments on plutonium are the spins alone, without the orbital moments that spin–orbit coupling brings. The real moments on plutonium, and their order, may be quite different, or they may vanish.", "The electrons with a U may settle in several states, and this is the lowest that a search found in this cell. An order of f orbitals can distort a crystal far more here than it really does.", "The ground state's band edges weren't searched for again with spin–orbit coupling, so its gap with that may be too wide."]}, "run_times": {"this_property": ["r²SCAN+U single point with density of states (40 atoms, 4×4×4 k-mesh, 8×8×8 k-mesh for the density of states, spin-polarised): 11 min on 16 vCPUs (Intel Xeon)."]}}